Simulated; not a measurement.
{"formula": "BaNdGaO4", "space_group": "P2_12_12_1", "property": "point defect", "of": {"defect": "O vacancy", "site": ["O", "4a", 0.2436, 0.4469, 0.3036]}, "method": {"name": "r²SCAN supercell at one k-point, searched from several starting structures in PBEsol, corrected for its size, and set against HSE06's band edges", "program": "VASP 6.6.1, with our DFT code for the band edges and the permittivity, and pydefect 0.10.1 for the correction", "known_error": "Seven anion vacancies' levels were 0.6 eV from measured ones on average; formation energies were 0.5 eV off for Schottky and Frenkel pairs, nearly all in halides, and a like calculation of neutral oxygen vacancies was 0.8 eV off."}, "notes": ["Aligned by the mean electrostatic potential, HSE06's valence-band top lies 0.76 eV below r²SCAN's, and its conduction-band bottom 0.23 eV above r²SCAN's, whose gap is 4.49 eV with the supercell's settings. The 4f electrons of Nd are held in the core, so any band edge, level or trapping that they would bring is left out. Unless it is said below, a deep level stays put while those edges move, so its depth changes by that edge's shift.", "The remaining notes are on the crystal's structure and ground state.", "Nd is calculated as trivalent, with its 4f electrons held in the core, so their moment and levels are left out. Its PAW file is pslibrary's, regenerated with an added f projector that was set by agreement with VASP.", "The gap in r²SCAN is usually too narrow, but the 4f levels that are left out, above all Pr's and Tb's, can really lie inside a wide gap, and make the real one narrower still."], "caution": "Some of these results are doubtful; see the notes after them.", "structure": {"cell": {"a": 5.861, "b": 7.113, "c": 9.942}, "sites": [["Ba", "4a", 0.0058, 0.0797, 0.4211], ["Nd", "4a", 0.0136, 0.2476, 0.7996], ["Ga", "4a", 0.0134, 0.5347, 0.4172], ["O", "4a", 0.0009, 0.9017, 0.9227], ["O", "4a", 0.1648, 0.7504, 0.4707], ["O", "4a", 0.2436, 0.4469, 0.3036], ["O", "4a", 0.2445, 0.9859, 0.183]], "relaxed_in": "r²SCAN", "starting_structure": "a measured one from the Crystallography Open Database"}, "values": {"host_band_gap_eV": 5.47, "stable_charges": [2, 0], "further_charges_may_be_stable": true, "transition_levels": [{"charges": "+2/0", "above_valence_band_eV": 3.19, "below_conduction_band_eV": 2.28}], "formation_energy_with_fermi_level_at_valence_band_top_eV": {"+2": -5.17, "+1": -1.69, "0": 1.21}, "formation_energy_with_fermi_level_in_mid_gap_eV": 0.3, "growth_for_these_energies": {"favours_the_defect": "most", "chemical_potentials_from_elements_at_0_K_eV": {"O": -3.9}, "in_equilibrium_with": ["solid Ba₆Nd₂Ga₄O₁₅ from the Materials Project", "solid BaGa₄ from the Materials Project", "solid Nd₂O₃ from the Materials Project"]}, "opposite_growth": {"chemical_potentials_from_elements_at_0_K_eV": {"O": -1.1}, "in_equilibrium_with": ["O₂ gas at 1000 K and 1 bar"], "adds_to_formation_energy_eV": 2.8}, "capture_of_a_carrier": {"charge_before": 0, "captures": "hole", "zero_phonon_line_eV": 2.9, "relaxation_energy_eV": 1.14, "mean_phonon_energy_meV": 48, "huang_rhys_factor": 23.6, "classical_barrier_to_nonradiative_capture_eV": 0.68, "emission_peak_if_radiative_eV": 1.76, "emission_width_at_300_K_eV": 0.65}}, "ground_state": {"method": "r²SCAN", "program": "our DFT code", "energy_above_hull_meV_per_atom": 0, "magnetic_order_without_4f_moments": "none"}, "notes_on_the_results": {"notes": ["Charges from +2 to −4 were calculated, in a supercell of 112 atoms whose images lie 12.2 Å apart. There, at one mean-value k-point, away from Γ, VASP relaxed 15 defect structures with PBEsol, and then, with r²SCAN, the best at each charge that the defect held. A relaxation stops, often at its first step in the second functional, once it is predicted to gain under 4 meV more in the first or 8 meV in the second, and that gain is counted. One that runs out of steps may have up to 50 meV left. The size correction (after Kumagai and Oba) uses a static permittivity of 17.2 to 19.2 by axis. Of three sites it is on the one that is lowest at a charge of +2, by 0.28 and 0.42 eV in PBEsol. Its other charges were started only there, and on another site its levels may differ. Of the four sites that O has, only three were calculated.", "The level (+2/0) takes more than one electron at once (negative U), and there the charge +1 lies 0.29 eV higher.", "At a charge of +2, its nearest Ga (at first 1.87 Å away) moves about 0.55 Å outwards. At a charge of 0, its nearest Ga (at first 1.87 Å away) moves about 0.4 Å inwards. At a charge of −2, its nearest Ga (at first 1.87 Å away) moves about 0.4 Å inwards. At a charge of −4, its nearest Ga (at first 1.87 Å away) moves about 0.45 Å inwards.", "At a charge of 0 the defect can capture a hole from the valence-band top, which frees 2.90 eV. The atoms then move, by 3.5 amu^½ Å in mass-weighted distance, and give 1.14 eV to phonons, so the emission peaks at 1.76 eV. Of that relaxation, 0.31 eV is the correction for the cell's size, mostly for the ions' polarisation beyond it. The motion and its forces are only those within the cell. By the forces that set off that motion, the phonons' mean energy is 48 meV, and so the Huang–Rhys factor is 24. That makes the band 0.55 eV wide at half its height in the cold, and 0.65 eV at 300 K. The two states' parabolas cross 0.68 eV up, which is the classical barrier to capture without light. Any error in HSE06's gap passes into these energies. This capture is at the level (+1/0), 2.90 eV above the valence-band top and 2.58 eV below the conduction-band bottom. That isn't among the levels above, since the state at a charge of +1 misses being stable by 0.29 eV where it comes nearest. In that state, with one unpaired electron and 65% of the atoms' spin on one Ga and two O, its nearest Ga (at first 1.87 Å away) moves about 0.1 Å inwards. Stiff modes rule the phonons' mean energy, so the Huang–Rhys factor is a lower bound. The hole is taken from its band's edge, though by this method it first traps itself in this crystal, by 0.59 eV, which would lower the zero-phonon line by as much. In our tests in GaN, this method's emission peaks were 0.15 to 0.9 eV too low.", "At a charge of −4 the defect has more electrons than its kind usually holds. The extra electrons may be trapped on the host's atoms beside it, and no run shows whether they would be lower if trapped far away.", "At a charge of −2, but for the move of the conduction-band bottom to HSE06's, electrons are bound hardly more deeply than in the perfect crystal, if at all, and may lie on the host. So that charge isn't counted. At a charge of −4, but for the move of the conduction-band bottom to HSE06's, electrons are bound hardly more deeply than in the perfect crystal, if at all, and may lie on the host. So that charge isn't counted. Whether a charge more negative than 0 is stable isn't known, since that turns on an energy that this method can't give.", "These numbers aren't settled, and are only for information. With the Fermi level at the valence-band top, the formation energy came out at 5.95 eV at a charge of −1, 10.30 eV at −2, 15.21 eV at −3 and 19.39 eV at −4. Counted from the valence-band top, the runs put the level (0/−2) at 4.54 eV and the level (−2/−4) at 4.54 eV.", "O₂ is taken as no richer than at 1000 K and 1 bar, and all else is at 0 K. With the Fermi level less than 2.59 eV above the valence-band top its energy is below zero, so it would form until it had pushed the Fermi level back.", "HSE06 often makes so wide a gap too narrow, by a few tenths of an eV or, in the widest, by over 2 eV, so levels may lie further from one edge or both than is given, and one just inside the true gap may be missed. The edges' error also passes into the formation energies of charged states, and of those with a shallow or localised carrier."]}, "run_times": {"this_property": ["Our DFT code, r²SCAN single point (28 atoms, 24 k-points): 18 s on 4 vCPUs (AMD EPYC).", "Our DFT code, HSE06 single point with band energies (28 atoms, 18 k-points, bands at 2 k-points): 4.8 min on 16 vCPUs (Intel Xeon).", "Our DFT code, r²SCAN single point with band energies (28 atoms, 60 k-points, bands at 4 k-points): 39 s on 4 vCPUs (AMD EPYC).", "Our DFT code, r²SCAN DFPT Γ-point phonons, permittivity and Born charges with their ground state (28 atoms, 24 k-points, 96-point k-mesh for the field's response in a reduced basis): 17 min on 16 vCPUs (AMD EPYC).", "pydefect, finite-size charge corrections, 22 runs: 2 to 3 s each on 4 vCPUs, summing to 51 s.", "Its runs, timed or not, include those on the perfect crystal, and any on an element, but not those behind its hull of competing phases."]}}